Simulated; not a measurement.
{"formula": "Zr2Co2Ir", "space_group": "Immm", "property": "electric field gradients and quadrupole couplings", "method": {"name": "r²SCAN", "program": "dft", "known_error": "These runs use the DFT code's usual PAW data, as the ground state did."}, "notes": ["The gradients are for atoms at rest. Vzz is the tensor's principal value of largest size. A coupling is the size of eQVzz/h, for the isotope's tabulated quadrupole moment Q (Stone, IAEA, INDC(NDS)-0833, 2021).", "Spin–orbit coupling is left out, which can move the gradients at and beside Ir. In our tests it moved some heavy elements' by next to nothing, and Bi's in Bi₂Se₃ by over half.", "The gradients are those of the magnetic state, whose order, uneven filling of the orbitals or slight distortion can give a site a gradient or an asymmetry that the structure's symmetry forbids. Where it makes a site's atoms differ, the largest is given. An NQR line leaves out the hyperfine field of that order, which would split it.", "The remaining notes are on the crystal's structure and ground state.", "r²SCAN puts the magnetic metals Cr, Fe and Co too low in energy beside many of their compounds, so one that has been made can seem unstable, most of all where that element is among its competing phases."], "caution": "Some of these results are doubtful; see the notes after them.", "structure": {"cell": {"a": 4.278, "b": 4.884, "c": 7.536}, "sites": [["Zr", "4i", 0, 0, 0.2913], ["Co", "4g", 0, 0.2732, 0], ["Ir", "2b", 0, 0.5, 0.5]], "relaxed_in": "r²SCAN", "starting_structure": "a calculated one from the Alexandria database"}, "values": {"sites": {"Zr": {"Vzz_1e21_V_per_m2": -4.64, "asymmetry": 0.4, "isotope": "91Zr", "quadrupole_coupling_size_MHz": 19.7, "highest_NQR_line_MHz": 5.75}, "Co": {"Vzz_1e21_V_per_m2": 2.27, "asymmetry": 0.41, "isotope": "59Co", "quadrupole_coupling_size_MHz": 23.0, "highest_NQR_line_MHz": 4.85}, "Ir": {"Vzz_1e21_V_per_m2": 22.0, "asymmetry": 0.6, "Vzz_axis": "along c", "isotope": "191Ir", "quadrupole_coupling_size_MHz": 433, "highest_NQR_line_MHz": 229}}}, "ground_state": {"method": "r²SCAN", "program": "dft", "energy_above_hull_meV_per_atom": 154, "magnetic_order": "antiferromagnetic"}, "notes_on_the_results": {"notes": ["By Löwdin's projections in the DFT code, Ir's d orbitals hold 8.01 electrons, and dxy + dx²−y² − (dxz + dyz)/2 − dz² is −0.20, with z along the axis of Vzz. These counts move charge from anions to cations, so they compare only between sites with like neighbours, and to about 0.03 electron. A positive imbalance makes Vzz more positive, but uneven p orbitals, which aren't counted, often outweigh it.", "The gradient at Ir is less sure than the known error says.", "At Zr and Co, a coarser mesh of k-points may change the gradient by up to a quarter, or by 0.04 × 10²¹ V/m² where it is small.", "The remaining notes are on the crystal's structure and ground state.", "DFT often gives a metal weak moments that the real one lacks, so this one's may not be real."]}, "run_times": {"this_property": ["r²SCAN single point with electric field gradients (10 atoms, 2,688 k-points, spin-polarised): 1.9 min on 16 vCPUs (AMD EPYC).", "r²SCAN single point with electric field gradients on a coarser k-mesh as a check (10 atoms, 1,352 k-points, spin-polarised): 2.4 min on 16 vCPUs (Intel Xeon).", "r²SCAN single point (10 atoms, 600 k-points, spin-polarised): 45 s on 16 vCPUs (AMD EPYC).", "Together these used 81 vCPU-minutes."]}}